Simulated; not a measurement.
{"material": "amorphous SiO₂/largely crystalline HfO₂ with an oxide layer of 75% Gd and 25% Ra", "family": "dipole layers between amorphous silica and largely crystalline hafnia", "design": {"dopant": "Gd", "codopant": "Ra", "share": 25}, "added_cations_1e14_per_cm2": {"Gd": 5.44, "Ra": 1.81}, "method": "Learned potentials made this structure. NEP89 quenched the two films, and PET-MAD relaxed them, and then, with every mass set to 25 u, melted the middle of the stack at 5000 K, held it at 3200 K for 4.5 ps, cooled it to 1400 K in 9 ps and then to 100 K, and relaxed it. r²SCAN in VASP at 420 eV (PAW, Γ point, dipole correction) then relaxed it for up to 12 steps, towards 0.12 eV/Å. Atoms tagged 0 stayed where the potentials put them, and those tagged 2 moved as one body. A threshold shift is the vacuum step of a blank, which is the same stack with a layer of HfO₂, less this stack's. The learned potential is poor for open 4f shells, so it melted Y in place of Gd, and only the DFT relaxation tells the two apart. There Gd is trivalent, with its 4f electrons held in the core, so their levels are left out of the gap. Our DFT code has no PAW file of Eu, Gd or Yb with 4f in the core, so VASP calculated these cells. The undoped ones are our DFT code's.", "check_against_measurements": "This method missed its check: for six elements, differences between mean shifts were 0.32 V off, where 0.25 was allowed and predicting no change gives 0.44. That supports a large change's direction, and not its size. The other quantities are unchecked. Measured with Gd alone, in other stacks: about −0.35 V from a cap of unknown dose, though +0.11 V without the gate's silicon overlayer (Caraveo-Frescas et al., Applied Physics Letters, 2012). No measured shift was compared for Ra.", "limits": "There is no silicon channel, gate metal or fixed charge, and the layer was put at the interface by hand. The potentials have no explicit long-range electrostatics. PET-MAD's energies favour large dipoles more than r²SCAN's do, so it probably exaggerates differences between layers. The slab's free faces can set its gap. The melt's height is fixed by an assumed volume for each oxide, which the added thickness mostly repeats.", "note": "This is one small glass. Its step scatters from glass to glass by 0.6 to 1.2 V, depending on the layer, so only the mean of many is a prediction. A state's shares are of its weight inside VASP's PAW spheres, and another division would give other shares.", "zero_of_the_shifts": "The blank only adds HfO₂ to HfO₂, which should shift nothing, yet its vacuum step lies 0.26 ± 0.05 V from that of the stack with no layer, for an unknown cause. So the zero of these shifts is unsure by about that much, and those from the blank were mostly more negative than the measured ones.", "threshold_shift_of_all_cells_V": {"mean": -0.665, "standard_error": 0.073, "cells": 128, "mean_from_the_stack_with_no_layer": -0.4}, "r2SCAN": {"vacuum_step_hafnia_less_silica_eV": -1.363, "slab_gap_eV": 4.004, "highest_filled_state_shares": {"O": 0.91, "Si": 0.0, "Hf": 0.01, "Gd": 0.08, "Ra": 0.0}, "lowest_empty_state_shares": {"O": 0.14, "Si": 0.0, "Hf": 0.86, "Gd": 0.0, "Ra": 0.0}, "threshold_shift_V": -0.259, "largest_force_left_eV_per_angstrom": 0.433, "dopants": {"Gd": {"effective_coordination_number": 5.21, "oxygen_bond_angstrom": 2.285, "share_of_its_oxygens_on_Si": 0.52, "share_of_its_oxygens_on_Hf": 0.56}, "Ra": {"effective_coordination_number": 5.87, "oxygen_bond_angstrom": 2.825, "share_of_its_oxygens_on_Si": 0.58, "share_of_its_oxygens_on_Hf": 0.67}}, "Si_O_Si_bridges": 40, "oxygens_on_one_Si": 16, "O_O_bonds": 0}, "structure_from_the_learned_potentials": {"cell_angstrom": [10.5, 10.5, 29.0], "elements": "O Si O Si O O O Si Si Si Si O O O O O O O Si O O O O O O O O Si Si O O O Si Si Si Si O O O O O Si O Si Si O O Si O O O Si Si Si O O Si O O O O O O O O O O Si Si O O Si O O O O Hf O Hf O Hf O O O O O O O Hf O O O O Hf O Hf Hf Hf Hf Hf O O O O O O O O Hf Hf O O O O O O O O Hf Hf O O Hf O Hf O O Hf O Hf O Hf O O Hf O Hf O Hf Hf O Hf O O O O Gd O O Gd O Gd Ra O Ra Gd O O Gd O O Gd O", "tags": "1110001101110111100011001101110100101100111100011110000000010000010000011221121111111212211212212211222212111121112221121222222221121121221211221111111111111111111", "positions_angstrom": [[8.635, 9.03, 11.961], [4.086, 9.772, 13.713], [6.254, 2.65, 9.464], [8.991, 2.382, 6.203], [5.299, 9.043, 7.103], [9.316, 6.219, 5.118], [0.651, 8.369, 12.469], [9.46, 4.989, 11.16], [4.609, 7.704, 7.686], [2.559, 1.146, 11.642], [8.347, 2.169, 11.526], [0.074, 3.281, 14.311], [9.418, 9.768, 7.465], [9.549, 5.237, 9.557], [4.617, 4.98, 9.124], [9.46, 6.521, 11.724], [2.241, 4.473, 9.829], [3.86, 3.095, 7.991], [1.38, 1.75, 6.562], [6.755, 5.609, 5.11], [6.992, 5.734, 9.64], [4.826, 7.555, 9.312], [10.026, 8.776, 5.116], [5.055, 3.831, 5.851], [6.457, 4.721, 14.275], [8.424, 1.467, 10.06], [8.08, 2.36, 7.557], [5.437, 6.131, 9.893], [7.219, 5.739, 15.284], [4.914, 3.094, 15.792], [10.437, 7.407, 7.315], [8.269, 3.871, 11.439], [5.292, 5.45, 5.784], [2.692, 6.386, 6.134], [2.781, 1.087, 9.241], [8.342, 5.941, 8.743], [5.107, 5.754, 11.427], [7.597, 2.693, 16.133], [0.071, 2.704, 6.476], [8.96, 0.892, 5.499], [3.584, 1.924, 10.55], [0.333, 2.903, 12.803], [5.519, 9.353, 13.187], [4.884, 4.118, 14.444], [9.948, 10.167, 5.967], [8.339, 5.241, 7.302], [8.464, 3.611, 5.284], [7.344, 1.687, 8.839], [1.801, 2.238, 12.552], [3.728, 5.207, 14.409], [3.166, 0.004, 12.564], [4.161, 2.634, 6.469], [5.199, 0.071, 7.618], [8.218, 5.172, 5.684], [0.951, 0.298, 5.964], [2.693, 2.35, 5.797], [10.4, 7.28, 5.684], [2.547, 5.174, 7.228], [3.906, 0.121, 8.596], [10.246, 8.43, 9.844], [8.208, 7.57, 8.584], [5.4, 6.366, 7.15], [3.919, 6.022, 5.1], [6.625, 0.3, 8.325], [1.715, 1.569, 8.126], [1.796, 0.422, 10.389], [4.995, 1.237, 6.492], [9.597, 8.398, 8.315], [3.162, 4.442, 8.555], [3.12, 7.67, 7.028], [1.366, 6.71, 5.283], [9.847, 8.15, 11.451], [10.204, 2.776, 20.232], [1.728, 9.795, 23.896], [1.728, 6.297, 23.9], [1.606, 2.876, 16.737], [4.016, 4.607, 19.847], [1.726, 2.794, 23.896], [9.369, 7.439, 16.159], [2.999, 6.198, 19.32], [4.134, 1.205, 19.738], [2.666, 8.786, 18.666], [2.742, 3.037, 19.808], [2.462, 0.929, 18.513], [6.22, 5.91, 16.511], [4.133, 4.547, 21.886], [0.098, 9.762, 20.114], [9.382, 4.552, 21.885], [2.878, 8.046, 23.471], [4.995, 9.893, 20.135], [1.602, 10.086, 16.102], [9.386, 8.045, 21.887], [5.036, 1.259, 17.862], [2.875, 1.045, 23.468], [6.653, 1.048, 22.083], [1.051, 8.833, 14.439], [0.292, 9.795, 22.366], [5.543, 6.296, 22.37], [4.055, 7.946, 19.743], [9.32, 7.984, 19.62], [9.379, 1.051, 21.884], [1.408, 4.547, 22.082], [9.419, 9.799, 23.834], [9.417, 2.799, 23.836], [8.066, 6.406, 19.916], [9.42, 6.297, 23.842], [7.085, 1.774, 12.445], [10.45, 8.171, 17.846], [1.133, 9.834, 18.071], [9.346, 4.751, 19.775], [6.657, 4.548, 22.08], [0.044, 6.331, 20.24], [0.005, 4.33, 18.164], [8.061, 9.601, 19.589], [4.129, 1.046, 21.886], [6.98, 6.296, 23.899], [4.17, 9.798, 23.844], [5.132, 4.525, 18.234], [6.44, 2.924, 17.742], [8.124, 1.047, 23.468], [10.339, 1.086, 18.181], [4.17, 6.294, 23.839], [8.129, 8.046, 23.47], [1.412, 8.046, 22.08], [2.875, 4.544, 23.47], [6.976, 2.799, 23.897], [6.66, 8.045, 22.082], [5.539, 2.798, 22.37], [6.978, 9.795, 23.897], [9.088, 0.842, 19.776], [5.326, 2.758, 20.228], [5.54, 9.796, 22.371], [5.39, 6.259, 20.266], [9.587, 9.058, 15.022], [0.29, 2.797, 22.367], [7.544, 1.484, 18.707], [8.127, 4.547, 23.47], [1.404, 1.046, 22.079], [1.147, 2.667, 18.652], [0.292, 6.298, 22.37], [8.006, 7.681, 17.707], [6.598, 6.215, 18.491], [4.134, 8.052, 21.889], [4.166, 2.796, 23.838], [4.294, 0.439, 14.837], [9.751, 1.827, 12.263], [3.212, 1.463, 16.367], [0.782, 7.12, 15.341], [7.725, 4.315, 18.558], [5.364, 3.438, 11.137], [7.668, 7.207, 14.747], [7.559, 9.12, 13.796], [3.072, 6.43, 16.552], [0.254, 4.272, 11.87], [2.51, 6.065, 12.033], [9.715, 3.43, 16.204], [3.093, 8.564, 14.215], [5.376, 7.929, 18.238], [6.291, 1.593, 14.567], [8.762, 5.388, 15.842], [4.805, 3.033, 13.241], [6.643, 9.843, 17.82], [6.987, 10.311, 15.694]]}, "structure_after_r2SCAN": {"cell_angstrom": [10.5, 10.5, 29.0], "elements": "O Si O Si O O O Si Si Si Si O O O O O O O Si O O O O O O O O Si Si O O O Si Si Si Si O O O O O Si O Si Si O O Si O O O Si Si Si O O Si O O O O O O O O O O Si Si O O Si O O O O Hf O Hf O Hf O O O O O O O Hf O O O O Hf O Hf Hf Hf Hf Hf O O O O O O O O Hf Hf O O O O O O O O Hf Hf O O Hf O Hf O O Hf O Hf O Hf O O Hf O Hf O Hf Hf O Hf O O O O Gd O O Gd O Gd Ra O Ra Gd O O Gd O O Gd O", "tags": "1110001101110111100011001101110100101100111100011110000000010000010000011221121111111212211212212211222212111121112221121222222221121121221211221111111111111111111", "positions_angstrom": [[8.425, 9.062, 11.585], [3.851, 9.948, 13.813], [6.197, 2.661, 9.483], [8.991, 2.382, 6.203], [5.299, 9.043, 7.103], [9.316, 6.219, 5.118], [0.482, 8.571, 12.39], [9.451, 5.039, 11.177], [4.609, 7.704, 7.686], [2.316, 1.086, 11.644], [8.396, 2.186, 11.536], [-0.006, 3.335, 14.233], [9.418, 9.768, 7.465], [9.541, 5.233, 9.56], [4.584, 5.107, 9.02], [9.419, 6.586, 11.685], [2.439, 4.286, 9.94], [3.86, 3.095, 7.991], [1.38, 1.75, 6.562], [6.755, 5.609, 5.11], [6.978, 5.745, 9.624], [4.834, 7.624, 9.301], [10.026, 8.776, 5.116], [5.055, 3.831, 5.851], [6.301, 5.199, 14.001], [8.372, 1.503, 10.062], [8.08, 2.36, 7.557], [5.444, 6.197, 9.878], [6.985, 6.275, 14.999], [4.725, 3.57, 15.528], [10.437, 7.407, 7.315], [8.326, 3.874, 11.51], [5.292, 5.45, 5.784], [2.692, 6.386, 6.134], [2.686, 0.943, 9.248], [8.342, 5.941, 8.743], [5.004, 5.838, 11.359], [7.327, 3.172, 15.998], [0.071, 2.704, 6.476], [8.96, 0.892, 5.499], [3.467, 1.684, 10.578], [0.354, 3.028, 12.729], [5.18, 9.567, 13.046], [4.793, 4.485, 14.106], [9.948, 10.167, 5.967], [8.339, 5.241, 7.302], [8.464, 3.611, 5.284], [7.302, 1.717, 8.843], [1.83, 2.37, 12.494], [3.545, 5.448, 13.962], [2.647, -0.023, 12.753], [4.161, 2.634, 6.469], [5.199, 0.071, 7.618], [8.218, 5.172, 5.684], [0.951, 0.298, 5.964], [2.693, 2.35, 5.797], [10.4, 7.28, 5.684], [2.547, 5.174, 7.228], [3.906, 0.121, 8.596], [10.306, 8.399, 9.79], [8.208, 7.57, 8.584], [5.4, 6.366, 7.15], [3.919, 6.022, 5.1], [6.625, 0.3, 8.325], [1.715, 1.569, 8.126], [1.624, 0.314, 10.358], [4.995, 1.237, 6.492], [9.597, 8.398, 8.315], [3.162, 4.442, 8.555], [3.12, 7.67, 7.028], [1.366, 6.71, 5.283], [9.745, 8.216, 11.364], [9.858, 3.352, 19.964], [1.302, 10.376, 23.583], [1.303, 6.878, 23.587], [1.523, 3.694, 16.618], [3.644, 5.186, 19.546], [1.3, 3.375, 23.584], [9.062, 8.042, 15.861], [2.616, 6.76, 19.044], [3.772, 1.776, 19.436], [2.284, 9.411, 18.421], [2.396, 3.6, 19.591], [2.107, 1.532, 18.228], [5.952, 6.42, 16.208], [3.707, 5.128, 21.574], [-0.262, 10.381, 19.823], [8.956, 5.133, 21.572], [2.453, 8.626, 23.159], [4.628, 10.456, 19.842], [1.299, 10.692, 15.832], [8.96, 8.625, 21.574], [4.692, 1.828, 17.599], [2.449, 1.626, 23.156], [6.228, 1.628, 21.77], [0.875, 9.287, 14.278], [-0.133, 10.376, 22.054], [5.118, 6.877, 22.058], [3.649, 8.492, 19.421], [8.939, 8.559, 19.304], [8.953, 1.632, 21.571], [0.982, 5.128, 21.769], [8.993, 10.38, 23.522], [8.991, 3.38, 23.523], [7.676, 6.989, 19.631], [8.995, 6.877, 23.529], [7.339, 1.571, 12.595], [10.022, 8.877, 17.554], [0.778, 10.434, 17.78], [8.942, 5.332, 19.495], [6.232, 5.129, 21.768], [-0.359, 6.908, 19.939], [-0.401, 4.86, 17.925], [7.733, 10.186, 19.325], [3.703, 1.627, 21.573], [6.554, 6.877, 23.586], [3.744, 10.378, 23.531], [4.744, 5.087, 17.928], [6.072, 3.492, 17.522], [7.699, 1.628, 23.155], [10.006, 1.736, 17.852], [3.744, 6.875, 23.527], [7.703, 8.627, 23.158], [0.987, 8.627, 21.768], [2.449, 5.125, 23.158], [6.551, 3.379, 23.585], [6.234, 8.626, 21.769], [5.114, 3.379, 22.057], [6.553, 10.376, 23.584], [8.76, 1.444, 19.466], [4.951, 3.337, 19.926], [5.115, 10.376, 22.058], [5.008, 6.808, 19.977], [9.396, 9.568, 14.645], [-0.136, 3.378, 22.054], [7.176, 2.096, 18.526], [7.701, 5.128, 23.157], [0.978, 1.627, 21.767], [0.84, 3.266, 18.405], [-0.134, 6.878, 22.058], [7.664, 8.196, 17.456], [6.238, 6.776, 18.19], [3.709, 8.633, 21.576], [3.741, 3.377, 23.526], [4.126, 0.746, 14.756], [9.899, 1.884, 12.089], [2.889, 2.019, 16.068], [0.475, 7.653, 15.268], [7.326, 4.893, 18.313], [4.822, 3.521, 10.833], [7.417, 7.748, 14.463], [7.37, 9.651, 13.338], [2.845, 6.618, 16.22], [0.314, 4.418, 11.84], [2.431, 6.481, 11.819], [9.414, 3.929, 15.977], [2.93, 8.761, 14.456], [4.972, 8.428, 17.936], [6.167, 1.932, 14.506], [8.521, 5.928, 15.565], [4.898, 3.28, 13.006], [6.264, 10.33, 17.62], [6.816, 10.614, 15.534]]}, "run_times": ["melt and quench of 2 cells with the learned potential PET-MAD, 64 runs (163 atoms): 2,218 to 5,334 s each on 4 vCPUs (AMD EPYC, Intel Xeon).", "r²SCAN relaxation in VASP, 128 runs (163 atoms): 1,166 to 4,806 s each on 16 vCPUs (AMD EPYC, Intel Xeon).", "HSE06 single point in VASP, 4 runs (163 atoms): 1,309 to 2,585 s each on 16 vCPUs (AMD EPYC, Intel Xeon)."]}